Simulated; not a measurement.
{"formula": "Li3Mn2NpSe6", "space_group": "C2/m", "property": "plasma frequency and Fermi velocity", "method": {"name": "r²SCAN", "program": "The DFT code and BoltzTraP2 26.3.1", "known_error": "In our tests on 28 metals, its plasma frequencies missed the measured ones by 13% in the median and were mostly too high, most of all in the magnets Fe and FeSn, at 1.7 and 2.6 times the measured."}, "notes": ["BoltzTraP2 interpolated the bands from 654 irreducible k-points. The sums over the Fermi surface are at 300 K, without spin–orbit coupling. The plasma frequency is Drude's, unscreened. All electrons are taken to have one mean free path λ, which isn't calculated. Correlations that make electrons heavier are left out.", "In reality an actinide's 5f bands are much changed by spin–orbit coupling and by correlation, which are left out, so these figures are only a rough guide wherever those bands reach the Fermi level.", "These are the figures of the magnetic order that is given, and can change much with that order.", "The remaining notes are on the crystal's structure and ground state.", "A partly filled 5f shell has several states in r²SCAN, and a calculation can end in one that is up to 0.1 eV per atom above the lowest, with another gap and another ranking of the magnetic orders.", "The ground state's moments on neptunium are the spins alone, without the orbital moments that spin–orbit coupling brings. The real moments on neptunium, and their order, may be quite different, or they may vanish.", "Without a U, r²SCAN can turn an insulating sulfide or selenide with moments into a metal, as r²SCAN did GaV₄S₈ in our tests, though most such metals had no gap in HSE06 either.", "r²SCAN can give a metal moments that are too large, or that the real one lacks, and can choose the wrong order."], "caution": "The crystal's structure or ground state is in some doubt; see the notes after the results.", "structure": {"cell": {"a": 6.678, "b": 11.601, "c": 6.818, "beta": 109}, "sites": [["Li", "2a", 0, 0, 0], ["Li", "4g", 0, 0.3342, 0], ["Mn", "4h", 0, 0.1667, 0.5], ["Np", "2d", 0, 0.5, 0.5], ["Se", "4i", 0.2328, 0, 0.7436], ["Se", "8j", 0.2434, 0.1745, 0.2583]], "relaxed_in": "r²SCAN", "starting_structure": "a calculated one from the Alexandria database"}, "values": {"plasma_frequency_eV": 1.14, "rms_fermi_velocity_1e5_m_per_s": 1.59, "resistivity_times_mean_free_path_1e-16_ohm_m2": 65.8, "lowest_plasma_frequency_eV": 0.98, "highest_plasma_frequency_eV": 1.33, "resistivity_times_mean_free_path_along_best_axis_1e-16_ohm_m2": 51.2, "resistivity_times_mean_free_path_along_worst_axis_1e-16_ohm_m2": 85.0, "spin_polarisation_of_current_percent": 100}, "ground_state": {"method": "r²SCAN", "program": "dft", "energy_above_hull_meV_per_atom": 3, "magnetic_order": "ferromagnetic"}, "notes_on_the_results": {"notes": ["The plasma frequency is 1.33 eV at 6° from [10−1], 1.07 at 7° from [101] and 0.98 along b, with a root mean square of 1.14.", "The resistivity times λ is 51.2 × 10⁻¹⁶ Ω m² at 6° from [10−1], 70.1 at 7° from [101] and 85.0 along b, with a harmonic mean of 65.8.", "The mean plasma frequency is 1.14 eV for the majority spin and 0.00 eV for the minority spin, which add in squares. In these sums the two spins have 0.41 and 0.00 states per eV and atom. With one relaxation time, the current's spin polarisation is 100%, in favour of the majority spin.", "The remaining notes are on the crystal's structure and ground state.", "The ground state's Fermi level lies about 0.3 eV below a gap of about 0.5 eV, with 1 hole between them for every 12 atoms. r²SCAN puts the filled 5f levels of neptunium too high and the empty ones too low, which can close a gap, and then makes its magnetic order unreliable."]}, "run_times": {"this_property": ["r²SCAN single point with band energies, 5 runs (12 atoms, 420 k-points, spin-polarised): from 1.8 min (bands at 654 k-points) to 4.3 min (bands at 320 k-points) on 16 vCPUs, summing to 16 min.", "BoltzTraP2, band interpolation and Boltzmann transport, 3 runs (12 atoms, 4 bands): from 2 s (94 irreducible k-points) to 3 s (654 irreducible k-points) on 4 vCPUs (AMD EPYC), summing to 8 s.", "Together these used 4.4 vCPU-hours."]}}